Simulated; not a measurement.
{"formula": "Y6Zn5Ga", "space_group": "Cmmm", "property": "Bader charges", "method": {"name": "r²SCAN, with Bader's analysis of the density", "program": "our DFT code", "known_error": "In our tests on over 100 crystals, our DFT code's and VASP's mean charges of an element differed by 0.01 e in the median, and by about 0.3 e at most, in perchlorates, where our DFT code's match a calculation with all the electrons."}, "notes": ["Sites are numbered by element in the order of the structure's list, and are given only where an element's atoms differ by 0.05 e or more.", "A Bader charge is not an oxidation state: in a salt it's usually smaller, and in an alloy it also counts how the atoms share the space.", "Our own script averages the atoms' charges, and gives any maximum of the density on a bond between two like atoms of a non-metal or metalloid to those atoms.", "Electrons between the atoms, as in an electride, count as an atom's unless the density has a maximum there."], "structure": {"cell": {"a": 5.043, "b": 15.147, "c": 7.124}, "sites": [["Y", "4k", 0, 0, 0.2503], ["Y", "8n", 0, 0.3334, 0.2493], ["Zn", "2b", 0.5, 0, 0], ["Zn", "4i", 0, 0.167, 0], ["Zn", "4j", 0, 0.1711, 0.5], ["Ga", "2c", 0.5, 0, 0.5]], "relaxed_in": "r²SCAN", "starting_structure": "a calculated one from the Alexandria database"}, "values": {"mean_charges_e": {"Y": 1.49, "Zn": -1.43, "Ga": -1.77}, "charges_of_unlike_sites_e": {"Zn1": -1.42, "Zn2": -1.48, "Zn3": -1.39}, "mean_basin_volumes_Å3": {"Y": 17.5, "Zn": 27.3, "Ga": 30.6}}, "ground_state": {"method": "r²SCAN", "program": "our DFT code", "energy_above_hull_meV_per_atom": 11, "magnetic_order": "none"}, "run_times": {"this_property": ["Our DFT code, r²SCAN single point with Bader charges (12 atoms, 320 k-points): 44 s on 4 vCPUs (AMD EPYC)."]}}